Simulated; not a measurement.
{"formula": "Nb5RuIr4", "space_group": "P4/mmm", "property": "orbital make-up of the electronic states", "method": {"name": "r²SCAN, with Löwdin's projections of the states", "program": "our DFT code", "known_error": "In our tests on 61 crystals, our DFT code and VASP agreed within 0.05 eV on a centre and 1 point on a share nine times in ten, but another choice of orbitals often changes a share by 10 to 60% of itself, and typically moves a centre by 0.1 eV, or by 0.3 for an early metal's d and 0.7 for a metal's p."}, "notes": ["Our DFT code projects the states on free atoms' orbitals, made orthogonal by Löwdin's method, and our own script averages over energy, so counts and shares are approximate.", "A shell's centre is the mean energy of the middle 80% of its filled states, over all its element's atoms, and its marks are the means around their 10% and 90% points. Its count includes its share of the bonds, so a formally empty shell has one too.", "Energies are from the Fermi level, and states are counted down to −12 eV, or −17 for Nb 4d. A shell may have gaps between its marks, so its centre is a mean and needn't be a level. Weight in a distant band can pull a mark far out, and the centre too.", "Densities of states are of both spins, and are converged to about 5%, except beside narrow peaks and in dips. Those at the Fermi level are averaged over about 0.1 eV, so beside a steep edge they take in its tail.", "The rest of the states lies in shells that aren't named, such as most elements' outer s, or in no orbital, as between the atoms. Most metals' empty p shells aren't projected on, so their neighbours' counts and shares take in part of that weight.", "These states are calculated without spin–orbit coupling, which would split Ir 5d."], "values": {"filled_shells": {"Nb 4d": {"electrons_per_atom": 4.1, "centre_eV": -2.72, "lower_mark_eV": -5.3, "upper_mark_eV": -0.4}, "Ru 4d": {"electrons_per_atom": 7.3, "centre_eV": -2.58, "lower_mark_eV": -4.5, "upper_mark_eV": -0.7}, "Ir 5d": {"electrons_per_atom": 7.9, "centre_eV": -3.26, "lower_mark_eV": -5.2, "upper_mark_eV": -1.1}}, "states_at_the_fermi_level_per_eV_per_atom": 0.84, "mean_states_per_eV_per_atom_in_ranges_from_the_fermi_level": {"−1.5 to 0 eV": 0.97, "−0.3 to 0 eV": 0.91, "0 to 0.3 eV": 0.79, "0 to 1.5 eV": 0.59}, "shares_at_the_fermi_level_percent": {"Nb 4d": 57, "Ir 5d": 20, "Ru 4d": 12, "the rest": 11}, "states_at_the_fermi_level_per_eV_per_atom_of_its_element": {"Nb 4d": 0.96, "Ru 4d": 0.99, "Ir 5d": 0.42}}, "structure": {"cell": {"a": 2.88, "c": 19.075}, "sites": [["Nb", "1a", 0, 0, 0], ["Nb", "2g", 0, 0, 0.2013], ["Nb", "2g", 0, 0, 0.4032], ["Ru", "1d", 0.5, 0.5, 0.5], ["Ir", "2h", 0.5, 0.5, 0.1007], ["Ir", "2h", 0.5, 0.5, 0.3028]], "relaxed_in": "r²SCAN", "starting_structure": "a calculated one from the Alexandria database"}, "ground_state": {"method": "r²SCAN", "program": "our DFT code", "energy_above_hull_meV_per_atom": 59, "magnetic_order": "none"}, "notes_on_the_results": {"notes": ["Within 1.5 eV of the Fermi level the density of states, per eV and atom and averaged over about 0.1 eV, is highest (1.22) at −0.60 eV. Within 1.5 eV of the Fermi level it is lowest (0.38) at +1.15 eV."]}, "run_times": {"this_property": ["Our DFT code, r²SCAN single point with density of states (10 atoms, 432 k-points, 2,116-point k-mesh for the density of states): 23 s on 16 vCPUs (AMD EPYC)."]}}